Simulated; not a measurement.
{"formula": "Sr2CoWO6", "space_group": "P-1", "property": "relaxed structure and formation energy", "method": {"name": "r²SCAN+U (U = 2.3 eV on Co and 3 eV on W)", "program": "dft", "known_error": "On oxides and halides with a U in our tests, it missed measured formation enthalpies by 0.03 eV per atom and volumes by 1% on average. Its competing phases and elements may have used any of our builds. Put on one zero, their energies agreed within 0.13 meV per atom in nine of ten, but about one magnetic run in fifty ended in another state."}, "notes": ["A learned potential took the relaxation's first steps, and DFT finished it. No distortion of lower symmetry was looked for, except any that an order of spins or orbitals brings, so the crystal may be unstable against one.", "The values with spin–orbit coupling rest on a further run, with no atom moved and the spins started along c. All the others leave it out.", "The energies of the metals with a U, and of O₂, F₂ and Cl₂, each have a shift that is fitted to measured formation enthalpies.", "A label such as O1 counts that element's sites, in the structure's order.", "The crystal's structure is within 0.1 Å of space group C2/m.", "The formation energy is relative to fcc Sr (ferromagnetic in r²SCAN, unlike the real metal; the moments lower that metal by about 8 meV per Sr atom), Co's fitted energy, W's fitted energy and O₂'s fitted energy.", "Its gap is called direct or indirect in the zone of the magnetic cell, which is twice as large as the crystal's primitive cell and folds its bands.", "The formation energy isn't corrected for spin–orbit coupling.", "In our tests on oxides, the gap in r²SCAN with a U missed measured ones by 0.5 eV on average, and was about as often too wide as too narrow.", "r²SCAN+U can choose the wrong magnetic order, or give one to a crystal that really has none.", "With a U, an order of the d orbitals can distort a crystal far more than it really does."], "caution": "Some of these results are doubtful; see the notes after them.", "structure": {"cell": {"a": 5.595, "b": 5.601, "c": 5.607, "alpha": 119.5, "beta": 90.37, "gamma": 119.93}, "sites": [["Sr", "2i", 0.2517, 0.4986, 0.7463], ["Co", "1a", 0, 0, 0], ["W", "1f", 0.5, 0, 0.5], ["O", "2i", 0.2243, 0.9924, 0.7031], ["O", "2i", 0.2674, 0.9499, 0.2039], ["O", "2i", 0.2888, 0.5213, 0.2874]], "relaxed_in": "r²SCAN+U (U = 2.3 eV on Co and 3 eV on W)", "before_relaxation": {"source": "a calculated one from the Materials Project", "space_group": "I4/m", "cell": {"a": 5.595, "c": 8.262}, "sites": [["Sr", "4d", 0, 0.5, 0.25], ["Co", "2a", 0, 0, 0], ["W", "2b", 0, 0, 0.5], ["O", "4e", 0, 0, 0.2636], ["O", "8h", 0.214, 0.3003, 0]]}}, "values": {"formation_energy_eV_per_atom": -2.633, "energy_above_hull_meV_per_atom": 0, "band_gap_eV": 2.53, "gap_is_direct": false, "least_direct_gap_eV": 2.74, "density_g_per_cm3": 6.83, "volume_Å3_per_atom": 12.49, "magnetic_order": "antiferromagnetic", "kind_of_order_is_decided_in_this_method": true, "net_moment_μB_per_formula_unit": 0.0, "band_gap_with_spin_orbit_eV": 2.51, "dimensions_of_bonding": 3, "is_polar": false, "nearest_neighbours_Å": {"W–O": 1.92, "Co–O": 2.08, "Sr–O": 2.52}, "neighbours": {"Sr": "12 O at 2.52 to 3.13 Å [distorted SrO₁₂ cuboctahedron]", "Co": "6 O (2 at 2.08 and 4 at 2.09 Å) [CoO₆ octahedron]", "W": "6 O at 1.92 Å [WO₆ octahedron]", "O1": "1 W at 1.92 Å, 1 Co at 2.09 Å (W–O–Co 165°) and 4 Sr (2 at 2.60 to 2.65 and 2 at 2.97 to 3.02 Å)", "O2": "1 W at 1.92 Å, 1 Co at 2.08 Å (W–O–Co 161°) and 4 Sr at 2.52 to 3.13 Å", "O3": "1 W at 1.92 Å, 1 Co at 2.09 Å (W–O–Co 168°) and 4 Sr (2 at 2.63 to 2.64 and 2 at 2.97 to 2.98 Å)"}, "shortest_distances_of_other_pairs_Å": {"Sr–W": 3.42, "Sr–Co": 3.42, "Sr–Sr": 3.93, "Co–W": 3.95}, "lowest_mixture_of_other_formulas": [{"formula": "Sr2WO5", "space_group": "C2/m", "share_of_atoms": 0.8, "formation_energy_eV_per_atom": -2.944, "structure_is_from": "our own calculations"}, {"formula": "CoO", "space_group": "P6_3mc", "share_of_atoms": 0.2, "formation_energy_eV_per_atom": -1.233, "structure_is_from": "the Materials Project"}], "energy_above_that_mixture_meV_per_atom": -31}, "measured": ["Measured at an unlisted temperature, in space group P2_1/c: a = 5.613 Å, b = 5.588 Å, c = 9.687 Å and β = 125.37° (Viola et al., Chemistry of Materials 15, 1655, 2003; COD 4002545). The relaxed volume is 0.8% larger. The relaxed crystal has another symmetry than the measured one: its cell's shape differs by strains of up to 0.4%, and its atoms are displaced by up to 0.18 Å. The measured crystal has twice as many atoms in its primitive cell.", "Measured on Sr2CoWO6 (P21/c): volume 12.39 Å³/atom (diffraction)."], "notes_on_the_results": {"notes": ["The hull is built from a list of measured and predicted phases of these elements, in the same method. Most of those were relaxed by a learned potential and then loosely by DFT, which in a few left the potential's cell as it was. Where a further search of such a phase's structure and magnetic order ended lower and lowers the hull, that result counts.", "The crystal's relaxation began in space group I4/m with 10 atoms in the primitive cell, and didn't keep that symmetry.", "Through its 12 O, Sr shares faces with 6 Sr, 4 Co and 4 W, and corners with 12 Sr. Through its 6 O, Co shares faces with 8 Sr, and corners with 6 W. Through its 6 O, W shares faces with 8 Sr, and corners with 6 Co.", "The CoO in the mixture lies 4 meV per atom below its usual form, which is in space group Fm-3m (COD 1533087).", "Another structure of this formula, a measured one (COD 4002545) in space group P2_1/c, lies 1 meV per atom below the crystal, which counts as a tie, and has nearly the same volume.", "Occupations of the d shells' natural orbitals, out of 1 for each spin, with U = 2.3 eV on Co and 3 eV on W: Co, majority 1.00 × 2, 0.99 × 3 and minority 0.99, 0.98, 0.12 × 2, 0.05; W, 0.40 × 2, 0.35 × 3 in both spins.", "The electrons with a U may settle in several states, and this is the lowest that a search found in this cell. The orbitals with a U have less symmetry than the starting structure, and the atoms were free to follow."]}, "run_times": {"relaxation_and_ground_state": ["The learned potential PET-OMat, first guess at the structure, which DFT may not use (10 atoms): 9 s on 4 vCPUs (Intel Xeon).", "r²SCAN+U single point (10 atoms, 4×4×4 k-mesh, spin-polarised): 15 s on 4 vCPUs (AMD EPYC).", "r²SCAN+U search for the lowest filling of the orbitals, 3 runs (spin-polarised, light settings): from 16 s (20 atoms, 12 k-points) to 66 s (10 atoms, 3×3×3 k-mesh) on 4 vCPUs (AMD EPYC), summing to 2.2 min.", "r²SCAN+U single point, 8 runs: from 8 s (10 atoms, 4×4×4 k-mesh, light settings) to 17 s (10 atoms, 4×4×4 k-mesh, spin-polarised) on 4 vCPUs (AMD EPYC), summing to 1.7 min.", "r²SCAN+U single point, 7 runs (20 atoms, 32 k-points, spin-polarised, light settings): 8 to 13 s each on 16 vCPUs (AMD EPYC), summing to 73 s.", "r²SCAN+U relaxation (10 atoms, 4×4×4 k-mesh, spin-polarised, 10 steps): 40 s on 4 vCPUs (AMD EPYC).", "r²SCAN+U relaxation, 5 runs (spin-polarised): from 10 s (10 atoms, 4×4×4 k-mesh, 2 steps) to 65 s (20 atoms, 196 k-points, 4 steps) on 16 vCPUs (AMD EPYC), summing to 2.6 min.", "r²SCAN+U single point with band energies, 3 runs (20 atoms, spin-polarised): from 11 s (24 k-points, bands at 13 k-points) to 51 s (196 k-points, bands at 155 k-points) on 16 vCPUs (AMD EPYC), summing to 90 s.", "r²SCAN+U+SOC single point with band energies (20 atoms, 24 k-points, bands at 13 k-points): 93 s on 16 vCPUs (AMD EPYC).", "Together these used 2.2 vCPU-hours."]}}